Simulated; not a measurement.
{"formula": "Sr2MnScO6", "space_group": "Fm-3m", "property": "relaxed structure and formation energy", "method": {"name": "r²SCAN+U (U = 1.7 eV on Mn)", "program": "dft", "known_error": "On oxides and halides with a U in our tests, it missed measured formation enthalpies by 0.03 eV per atom and volumes by 1% on average. Its competing phases and elements may have used any of our builds. Put on one zero, their energies agreed within 0.13 meV per atom in nine of ten, but about one magnetic run in fifty ended in another state."}, "notes": ["A learned potential took the relaxation's first steps, and DFT finished it. No distortion of lower symmetry was looked for, except any that an order of spins or orbitals brings, so the crystal may be unstable against one.", "The hull is built from a list of measured and predicted phases of these elements, in the same method. Most of those were relaxed by a learned potential and then loosely by DFT, which in a few left the potential's cell as it was.", "The energies of the metals with a U, and of O₂, F₂ and Cl₂, each have a shift that is fitted to measured formation enthalpies.", "The states at the Fermi level are averaged over about 0.1 eV.", "Our list of phases has no other structure of this formula, so none was compared.", "r²SCAN+U can choose the wrong magnetic order, or give one to a crystal that really has none."], "caution": "Some of these results are doubtful; see the notes after them.", "structure": {"cell": {"a": 7.88}, "sites": [["Sr", "8c", 0.25, 0.25, 0.25], ["Mn", "4a", 0, 0, 0], ["Sc", "4b", 0.5, 0.5, 0.5], ["O", "24e", 0.2388, 0, 0]], "relaxed_in": "r²SCAN+U (U = 1.7 eV on Mn)", "before_relaxation": {"source": "a calculated one from the Alexandria database", "space_group": "Fm-3m", "cell": {"a": 7.972}, "sites": [["Sr", "8c", 0.25, 0.25, 0.25], ["Mn", "4a", 0, 0, 0], ["Sc", "4b", 0.5, 0.5, 0.5], ["O", "24e", 0.2398, 0, 0]]}}, "values": {"formation_energy_eV_per_atom": -2.893, "energy_above_hull_meV_per_atom": 22, "band_gap_eV": 0.0, "states_at_fermi_level_per_eV_per_atom": 0.26, "unenhanced_sommerfeld_coefficient_mJ_per_K2_per_mol_of_atoms": 0.61, "density_g_per_cm3": 5.04, "volume_Å3_per_atom": 12.23, "magnetic_order": "ferromagnetic", "kind_of_order_is_decided_in_this_method": true, "net_moment_μB_per_formula_unit": 4.0, "dimensions_of_bonding": 3, "is_polar": false, "nearest_neighbours_Å": {"Mn–O": 1.88, "Sc–O": 2.06, "Sr–O": 2.79}, "neighbours": {"Sr": "12 O at 2.79 Å [SrO₁₂ cuboctahedron]", "Mn": "6 O at 1.88 Å [MnO₆ octahedron]", "Sc": "6 O at 2.06 Å [ScO₆ octahedron]", "O": "1 Mn at 1.88 Å, 1 Sc at 2.06 Å (Mn–O–Sc 180°) and 4 Sr at 2.79 Å"}, "shortest_distances_of_other_pairs_Å": {"Sr–Mn": 3.41, "Sr–Sc": 3.41, "Sr–Sr": 3.94, "Mn–Sc": 3.94}, "lowest_mixture_of_other_formulas": [{"formula": "Sr7Mn4O15", "space_group": "P2_1/c", "share_of_atoms": 0.433, "formation_energy_eV_per_atom": -2.709, "structure_is_from": "the Materials Project"}, {"formula": "Sc2O3", "space_group": "Ia-3", "share_of_atoms": 0.25, "formation_energy_eV_per_atom": -3.946, "structure_is_from": "the Materials Project"}, {"formula": "SrMnO3", "space_group": "C222_1", "share_of_atoms": 0.167, "formation_energy_eV_per_atom": -2.551, "structure_is_from": "the Materials Project"}, {"formula": "SrO2", "space_group": "C2/c", "share_of_atoms": 0.15, "formation_energy_eV_per_atom": -2.196, "structure_is_from": "OQMD"}], "energy_above_that_mixture_meV_per_atom": 22}, "notes_on_the_results": {"notes": ["Through its 12 O, Sr shares faces with 6 Sr, 4 Mn and 4 Sc, and corners with 12 Sr. Through its 6 O, Mn shares faces with 8 Sr, and corners with 6 Sc. Through its 6 O, Sc shares faces with 8 Sr, and corners with 6 Mn.", "The formation energy is relative to fcc Sr (ferromagnetic in r²SCAN, unlike the real metal; the moments lower that metal by about 8 meV per Sr atom), Mn's fitted energy, hcp Sc (ferromagnetic in r²SCAN, unlike the real metal; the moments lower that metal by about 40 meV per Sc atom) and O₂'s fitted energy.", "The SrO₂ in the mixture lies 9 meV per atom below a measured form, which is in space group I4/mmm (COD 1010114).", "The Mn ions lie on a symmetry axis and, by a rough count from the net moment, may have their d level partly filled. Uniform strains that split it led to no clearly lower state, but no run started from a Jahn–Teller distortion that alternates from ion to ion. So r²SCAN+U could have missed a gap that needs such a distortion, or an order of the orbitals or charges.", "Occupations of the d shells' natural orbitals, out of 1 for each spin, with U = 1.7 eV on Mn: Mn, majority 0.99 × 3, 0.45 × 2 and minority 0.33 × 2, 0.15 × 3.", "The electrons with a U may settle in several states, and this is the lowest that a search found in this cell.", "It has no gap, as the valence and conduction bands overlap, by at least 0.62 eV.", "The crystal comes out as a metal with its U, which suits insulators: a U favours moments, and an order of charges or orbitals that would open a gap can be missed."]}, "run_times": {"relaxation_and_ground_state": ["The learned potential PET-OMat, first guess at the structure, which DFT may not use (10 atoms): 10 s on 4 vCPUs (AMD EPYC).", "r²SCAN+U single point, 27 runs (spin-polarised): from 7 s (10 atoms, 4×4×4 k-mesh) to 23 s (20 atoms, 64 k-points, light settings) on 4 vCPUs (AMD EPYC), summing to 4.9 min.", "r²SCAN+U single point, 3 runs (spin-polarised): from 18 s (40 atoms, 64 k-points, light settings) to 55 s (40 atoms, 256 k-points) on 16 vCPUs (AMD EPYC), summing to 1.7 min.", "r²SCAN+U search for the lowest filling of the orbitals, 2 runs (10 atoms, 3×3×3 k-mesh, spin-polarised, light settings): 6 to 15 s each on 4 vCPUs (AMD EPYC).", "r²SCAN+U relaxation, 3 runs (spin-polarised): from 12 s (10 atoms, 7×7×7 k-mesh, 5 steps) to 38 s (40 atoms, 100 k-points, 4 steps) on 16 vCPUs (AMD EPYC), summing to 74 s.", "r²SCAN+U single point (10 atoms, 6×6×6 k-mesh, light settings): 5 s on 4 vCPUs (AMD EPYC).", "r²SCAN+U single point with band energies, 2 runs (10 atoms, 1,024 k-points, spin-polarised): 11 s (bands at 72 k-points) and 17 s (bands at 199 k-points) on 16 vCPUs (AMD EPYC).", "r²SCAN+U single point with band energies, 2 runs (10 atoms, 1,024 k-points, spin-polarised): 16 s (bands at 20 k-points) and 16 s (bands at 3 k-points) on 4 vCPUs (AMD EPYC).", "Together these used 78 vCPU-minutes."]}}